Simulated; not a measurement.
{"material": "amorphous B₆₁H₃₃C₆ at 1.911 g/cm³", "family": "covalent amorphous films", "design": {"base": "B", "second": "H", "second_percent": 33, "third": "C", "third_percent": 6, "fourth": null, "fourth_percent": 0, "packing": 92}, "nominal_atomic_percent": {"B": 61.0, "C": 6.0, "H": 33.0}, "method": "One cell of this glass, which learned potentials quenched from the melt and DFT then relaxed. One cell's values scatter about the glass's. Springs hindered gas molecules from forming while it was hot, and where there is Si they also hinder any O from bonding to C or H. The density is an input. So fast a quench leaves far more dangling bonds than a real film has, and the composition may really crystallise or unmix. VASP then calculated the cells in r²SCAN+rVV10 at one k-point, without spin. A cell counts as relaxed if no force is over 0.15 eV/Å. A learned potential proposes how the ions follow a strain or a field, and directions in which it slides are pinned. That can leave one cell's modulus a fifth too high. The moduli are Voigt's averages, an upper bound. Neighbours are counted within 0.4 Å of the sum of their covalent radii but not across four-membered rings, and their means are over the atoms other than hydrogen. The mean bond length averages each kind of bond's median, and leaves out bonds to hydrogen. The formation energy is from the elements' crystals and molecules, whose runs had their own cutoff and k-meshes, with no correction. The electrons' responses are plain r²SCAN's. The spectrum is of independent electrons on a finer mesh, with the empty bands raised by HSE06's shift. The index is at 633 nm, from ε∞ in a finite field, with that spectrum's dispersion. A defect's absorption can pull a cell's index below √ε∞.", "check_against_measurements": {"summary": "Against measurements on deposited films, at their measured densities, this method's mean error, and its root-mean-square error in a change, were: Young's modulus 15% high and 31% (9 cases, and 4 with no value); index 31% high and 76% (10 cases, and 7 with no value); dielectric constant κ 4% low and 23% (13 cases, and 1 with no value). Over amorphous materials of all sorts, they were 1% high and 2% for 50 bond lengths, and 1% high and 13% for 53 coordination numbers. The index did no better than predicting no change. No formation energy or thermal conductivity was compared.", "properties": {"Young's modulus": {"bar": "missed, with an error in a change of 31%, against a bar of 22% and 143% for predicting no change", "least_change_taken_as_resolved": "37%"}, "dielectric constant κ": {"bar": "missed, with an error in a change of 23%, against a bar of 15% and 40% for predicting no change", "least_change_taken_as_resolved": "27%"}, "mean bond length": {"bar": "missed, with an error in a change of 2.7% among films, against a bar of 2% and 22% for predicting no change", "least_change_taken_as_resolved": "4%"}, "mean coordination number": {"bar": "missed, with an error in a change of 13% (15% among films), against a bar of 10% and 69% for predicting no change", "least_change_taken_as_resolved": "17%"}}, "failed": {"refractive index": "an error in a change of 76%, against a bar of 3.5% and 18% for predicting no change"}}, "caution": "Some of these results are doubtful; see the notes after them.", "atoms_in_the_cell": {"B": 81, "C": 8, "H": 43}, "density_g_per_cm3": 1.911, "youngs_modulus_gpa": 173.473, "mean_coordination": 5.82, "mean_bond_length_angstrom": 1.759, "formation_energy_ev_per_atom": 0.069, "pressure_gpa": 7.42, "bulk_modulus_gpa": 115.171, "shear_modulus_gpa": 69.447, "hse06_gap_between_levels_at_gamma_ev": 0.816, "failures": ["It gave no response to a field. Its ε∞ was very uneven or far too large, as a level in the gap can make it, and is left out."], "structure_from_the_learned_potential": {"cubic_cell_side_angstrom": 9.59, "positions_angstrom": {"B": [[3.165, 8.619, 8.277], [4.584, 9.349, 0.983], [3.798, 1.399, 5.844], [2.74, 5.027, 1.949], [5.182, 0.943, 4.949], [5.953, 9.006, 5.122], [3.559, 1.123, 1.114], [7.72, 1.675, 0.09], [8.017, 3.563, 7.422], [8.422, 8.077, 9.205], [2.877, 9.083, 1.39], [2.323, 3.987, 6.023], [4.96, 3.949, 7.113], [8.264, 2.934, 2.03], [3.799, 6.428, 6.235], [9.17, 5.828, 6.638], [3.485, 4.115, 4.717], [0.894, 5.762, 7.869], [3.563, 2.257, 2.422], [2.695, 5.554, 5.279], [7.284, 6.673, 9.132], [0.397, 5.634, 9.583], [6.322, 1.527, 2.463], [0.558, 7.225, 7.043], [3.076, 1.698, 9.095], [6.26, 4.117, 0.026], [1.134, 1.741, 1.32], [3.828, 0.612, 8.014], [2.154, 0.396, 8.4], [7.893, 1.568, 3.064], [1.1, 3.27, 9.518], [3.637, 8.046, 0.268], [8.516, 7.396, 6.536], [5.216, 5.472, 6.348], [8.823, 6.807, 0.584], [7.273, 0.133, 2.089], [3.844, 3.067, 6.091], [4.703, 9.04, 8.913], [6.212, 3.578, 4.189], [1.323, 4.751, 1.037], [4.114, 5.426, 7.679], [4.89, 9.202, 3.813], [8.388, 9.495, 3.385], [9.06, 2.608, 8.51], [2.024, 0.673, 0.494], [6.582, 1.952, 4.24], [9.157, 4.563, 8.395], [6.123, 4.723, 2.996], [3.957, 3.815, 1.757], [7.409, 4.939, 8.326], [2.939, 3.736, 3.171], [0.589, 7.469, 8.989], [9.151, 8.414, 7.759], [7.614, 9.091, 4.845], [0.639, 3.313, 1.644], [1.94, 8.568, 9.505], [2.459, 5.419, 7.055], [7.531, 7.819, 7.807], [7.406, 6.239, 7.204], [8.192, 5.238, 0.244], [6.613, 2.778, 1.237], [5.581, 9.547, 2.295], [7.308, 2.159, 8.036], [4.484, 5.614, 4.788], [5.551, 4.318, 1.429], [6.781, 0.852, 5.617], [2.851, 3.985, 0.512], [7.725, 4.015, 3.367], [9.231, 2.367, 0.696], [4.746, 1.177, 9.395], [5.277, 2.999, 2.616], [4.86, 1.29, 3.29], [7.362, 4.39, 1.623], [1.66, 2.542, 2.855], [3.193, 3.895, 7.555], [5.117, 4.06, 5.376], [6.321, 3.576, 8.032], [8.211, 1.107, 4.667], [6.591, 8.517, 3.461], [6.122, 2.307, 9.268], [1.334, 4.355, 2.76]], "C": [[2.566, 3.175, 8.864], [7.03, 0.978, 7.13], [0.609, 7.626, 3.625], [2.516, 0.637, 5.381], [5.349, 6.071, 3.468], [6.63, 6.925, 3.414], [0.185, 8.921, 2.994], [7.686, 0.128, 0.557]], "H": [[9.409, 6.877, 3.662], [6.385, 6.143, 6.397], [1.413, 7.696, 6.399], [7.328, 6.562, 4.171], [6.223, 6.811, 0.047], [8.821, 7.051, 1.727], [8.183, 3.543, 6.257], [4.694, 6.466, 2.696], [0.945, 7.795, 4.641], [1.275, 3.434, 5.877], [8.586, 4.464, 4.029], [0.167, 1.882, 7.892], [9.322, 5.181, 5.669], [2.509, 0.671, 4.297], [9.573, 1.189, 1.181], [1.895, 6.096, 4.629], [7.923, 0.389, 7.247], [7.115, 6.703, 2.465], [8.736, 9.339, 0.389], [3.011, 7.904, 7.382], [0.729, 4.928, 3.577], [5.598, 8.179, 5.868], [3.058, 6.153, 2.02], [3.924, 6.928, 0.487], [1.359, 0.711, 7.609], [5.569, 8.465, 8.421], [1.439, 7.193, 3.075], [1.587, 1.086, 5.722], [4.417, 5.839, 8.742], [6.242, 0.431, 7.615], [9.453, 9.506, 7.498], [4.374, 0.809, 6.935], [3.906, 7.573, 6.046], [3.95, 8.494, 3.863], [6.59, 8.379, 7.482], [1.15, 2.086, 3.812], [9.114, 1.612, 5.241], [0.296, 8.827, 1.92], [6.867, 9.26, 0.008], [0.911, 0.09, 3.281], [2.525, 9.18, 5.669], [8.263, 8.064, 5.416], [2.619, 8.79, 2.494]]}}, "structure_relaxed_by_dft": {"cubic_cell_side_angstrom": 9.59, "positions_angstrom": {"B": [[3.189, 8.616, 8.308], [4.582, 9.405, 1.004], [3.751, 1.371, 5.97], [2.75, 5.034, 1.969], [5.198, 1.011, 4.967], [5.952, 9.02, 5.127], [3.524, 1.155, 1.11], [7.7, 1.61, 0.046], [8.044, 3.508, 7.421], [8.446, 8.053, 9.196], [2.878, 9.113, 1.404], [2.309, 4.014, 6.034], [4.986, 4.01, 7.137], [8.351, 3.01, 2.153], [3.781, 6.474, 6.189], [9.12, 5.873, 6.571], [3.469, 4.131, 4.713], [0.859, 5.744, 7.786], [3.585, 2.299, 2.438], [2.68, 5.576, 5.253], [7.298, 6.645, 9.08], [0.415, 5.529, 9.519], [6.349, 1.561, 2.473], [0.562, 7.244, 7.012], [3.023, 1.731, 9.108], [6.412, 4.165, 0.075], [1.058, 1.689, 1.322], [3.803, 0.628, 8.015], [2.134, 0.38, 8.4], [7.942, 1.572, 3.076], [1.085, 3.555, 9.404], [3.663, 8.072, 0.301], [8.518, 7.46, 6.481], [5.216, 5.539, 6.333], [8.831, 6.741, 0.571], [7.274, 0.098, 2.088], [3.874, 3.083, 6.108], [4.734, 9.069, 8.928], [6.125, 3.568, 4.218], [1.346, 4.774, 1.069], [4.128, 5.488, 7.677], [4.882, 9.243, 3.836], [8.425, 9.497, 3.375], [8.999, 2.534, 8.565], [1.983, 0.673, 0.507], [6.705, 1.986, 4.265], [9.156, 4.422, 8.467], [6.079, 4.673, 3.005], [3.988, 3.797, 1.67], [7.455, 4.913, 8.257], [2.936, 3.749, 3.195], [0.605, 7.516, 8.961], [9.143, 8.443, 7.738], [7.61, 9.103, 4.853], [0.605, 3.278, 1.644], [1.955, 8.561, 9.516], [2.486, 5.465, 7.033], [7.522, 7.829, 7.779], [7.379, 6.265, 7.204], [8.174, 5.189, 0.231], [6.764, 2.708, 1.228], [5.589, 9.555, 2.305], [7.284, 2.141, 8.028], [4.447, 5.633, 4.777], [5.562, 4.427, 1.412], [6.815, 0.873, 5.628], [2.87, 4.084, 0.476], [7.669, 3.882, 3.535], [9.122, 2.319, 0.803], [4.73, 1.21, 9.405], [5.249, 3.004, 2.619], [4.86, 1.323, 3.276], [7.348, 4.349, 1.64], [1.718, 2.559, 2.833], [3.215, 3.936, 7.573], [5.086, 4.096, 5.391], [6.328, 3.599, 8.038], [8.275, 1.095, 4.685], [6.587, 8.517, 3.451], [6.106, 2.306, 9.29], [1.311, 4.331, 2.766]], "C": [[2.527, 3.214, 8.843], [6.991, 0.964, 7.135], [0.653, 7.632, 3.604], [2.492, 0.612, 5.407], [5.331, 6.075, 3.437], [6.638, 6.908, 3.422], [0.212, 8.913, 2.953], [7.684, 0.064, 0.548]], "H": [[9.451, 6.881, 3.675], [6.372, 6.229, 6.353], [1.437, 7.715, 6.391], [7.293, 6.562, 4.231], [6.24, 6.79, 0.009], [8.844, 7.003, 1.717], [8.278, 3.492, 6.268], [4.698, 6.496, 2.655], [1.012, 7.835, 4.608], [1.274, 3.442, 5.89], [8.517, 4.283, 4.249], [0.19, 1.828, 8.036], [9.27, 5.181, 5.635], [2.523, 0.595, 4.32], [9.509, 1.139, 1.1], [1.844, 6.075, 4.616], [7.862, 0.354, 7.317], [7.185, 6.642, 2.509], [8.748, 9.253, 0.431], [3.051, 7.898, 7.434], [0.663, 4.889, 3.565], [5.604, 8.208, 5.904], [3.048, 6.167, 2.057], [3.986, 6.966, 0.548], [1.368, 0.623, 7.561], [5.638, 8.5, 8.47], [1.474, 7.185, 3.046], [1.556, 1.096, 5.695], [4.435, 5.944, 8.719], [6.16, 0.462, 7.602], [9.412, 9.551, 7.487], [4.419, 0.758, 6.934], [3.812, 7.632, 6.052], [3.909, 8.58, 3.9], [6.613, 8.434, 7.424], [1.207, 1.966, 3.72], [9.204, 1.543, 5.272], [0.283, 8.788, 1.874], [6.869, 9.177, 9.579], [0.96, 0.08, 3.193], [2.443, 9.164, 5.738], [8.308, 8.023, 5.328], [2.601, 8.832, 2.507]]}}, "notes_on_the_results": {"known_limit": "A later test found that the cells of amorphous B₆₁H₃₃C₆ at 1.911 g/cm³ (a packing of 92) have partly unmixed. On average, B is 83% of the atoms in a cell's richer half and 39% in the other, where a random mix would give about 68% and 54%. The means over the cells may therefore depend on their size, and needn't be a uniform film's. "}, "run_times": ["melt and quenches on learned NEPs in LAMMPS, and an anneal on PET-MAD-S 1.6, 6 runs (129 to 132 atoms): 10,218 to 10,458 s each on 4 vCPUs (AMD EPYC).", "r²SCAN+rVV10 relaxation in VASP, 6 runs (129 to 132 atoms): 537 to 999 s each on 16 vCPUs (AMD EPYC, Intel Xeon).", "r²SCAN response to a field in VASP, with no result, 2 runs: 2,227 to 2,982 s each on 16 vCPUs (AMD EPYC).", "r²SCAN+rVV10 elastic constants in VASP, with no result, 2 runs: 441 to 586 s each on 16 vCPUs (AMD EPYC, Intel Xeon).", "HSE06 levels in VASP, 4 runs (129 to 132 atoms): 34 to 126 s each on 16 vCPUs (AMD EPYC, Intel Xeon).", "r²SCAN optical spectrum in VASP, 4 runs (129 to 132 atoms): 146 to 281 s each on 16 vCPUs (AMD EPYC, Intel Xeon).", "r²SCAN+rVV10 elastic constants in VASP, 4 runs (129 to 132 atoms): 1,118 to 3,792 s each on 16 vCPUs (AMD EPYC).", "r²SCAN response to a field in VASP, 2 runs (129 to 132 atoms): 360 to 1,149 s each on 16 vCPUs (AMD EPYC, Intel Xeon).", "r²SCAN+rVV10 force constants in VASP, 2 runs (129 to 132 atoms): 632 to 667 s each on 16 vCPUs (AMD EPYC)."]}